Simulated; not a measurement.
{"formula": "LaRe2Si2", "space_group": "Imma", "property": "optical response and colour of a metal", "method": {"name": "r²SCAN", "program": "dft", "known_error": "In our tests on 21 metals, its reflectance near 633 nm missed the measured one by 4 percentage points in the median, but by 19 to 28 in copper, TiN and AuAl₂, and in an earlier test by 38 in VN."}, "notes": ["The spectrum is that of independent particles, without local fields or spin–orbit coupling. The free electrons' damping isn't calculated, but taken as 0.1 eV. The transitions between bands are smeared by 0.1 eV, and their lifetimes, which would smooth peaks and dips, are left out.", "A reflectance is a flat surface's at normal incidence, and the colour is that of its mirror reflection in daylight. They and ε are means over polarisations. The film is free-standing and has that mean ε, and the sunlight is AM1.5G. The sphere is far smaller than the wavelength, and a value for a range is a mean over photon energy.", "r²SCAN misplaces the f levels of La, so the transitions from or to them are unreliable.", "The lowest plasmon is taken as the first energy at which ε₁ rises through zero with an ε₂ under 2, or under 5 if that zero is sharp. The strongest peak of energy loss can lie far higher. Over 8 eV ε₁ often grazes zero, so the plasmon can be many eV wide, and another zero could have counted. Its energy hasn't been tested against measurement."], "values": {"unscreened_plasma_energy_of_free_electrons_eV": 2.5, "least_unscreened_plasma_energy_over_polarisations_eV": 1.29, "polarisation_of_plasmon_and_onset": "along a", "lowest_plasmon_eV": 16.53, "interband_onset_eV": null, "reflectance_percent": {"450 nm": 50, "550 nm": 49, "633 nm": 49, "650 nm": 50}, "permittivity_at_633_nm": {"ε1": 15, "ε2": 19}, "interband_ε2": {"0.5 eV": 28, "0.75 eV": 19, "1 eV": 25, "1.25 eV": 19, "1.5 eV": 16, "2 eV": 19, "3 eV": 21, "5 eV": 12}, "colour_CIELAB": {"L*": 76, "a*": -1, "b*": -1, "C*": 1}, "sunlight_absorbed_by_an_opaque_piece_percent": 49, "daylight_through_a_10_nm_film_percent": 19, "width_of_hyperbolic_range_eV": 0.0, "absorption_of_a_small_sphere_in_water_um2_per_um3": {"400 to 700 nm": 8.2, "700 to 1350 nm": 3.4}, "mean_interband_ε2_from_800_to_2500_nm": 20}, "structure": {"cell": {"a": 4.154, "b": 4.247, "c": 21.01}, "sites": [["La", "4e", 0, 0.25, 0.1623], ["Re", "4e", 0, 0.25, 0.4621], ["Re", "4e", 0, 0.25, 0.9649], ["Si", "4e", 0, 0.25, 0.6026], ["Si", "4e", 0, 0.25, 0.7215]], "relaxed_in": "r²SCAN", "starting_structure": "a measured one from the Crystallography Open Database"}, "ground_state": {"method": "r²SCAN", "program": "dft", "energy_above_hull_meV_per_atom": 0, "magnetic_order": "none"}, "notes_on_the_results": {"notes": ["The free electrons' plasma energy is 2.50 eV (3.1 along a, 2.8 along b and 1.3 along c). The plasmon is given for light polarised along a, where the crystal conducts best. That polarisation's ε₁ first rises through zero at 0.67 eV, but with an ε₂ of 30 that is too damped to count as a plasmon. The lowest zero that is sharp, or has little loss, is the plasmon at 16.53 eV.", "Up to 8 eV, the mean ε₂ of the transitions between bands has a local peak of 24 at 2.5 eV. For light polarised along a, the ε₂ of the transitions between bands is already over 1 at 0.3 eV, the lowest energy that is looked at, so no onset is given. A clear window, in which it stays under 1 just above the plasmon, is looked for only where the plasmon lies under 5 eV.", "At 633 nm, depending on the polarisation, it reflects 48% along a, 48% along b and 52% along c, a contrast of 4 points.", "The absorption of a small sphere of it in water has no strong, clear peak between 0.5 and 5 eV, but rises to 45 μm² per μm³ by 5 eV. The sphere's plasmon needs ε₁ near −3.5 and a small ε₂.", "From 0.3 eV, the lowest energy that is looked at, to 0.66 eV, ε₁ is negative for one polarisation and positive for another, and that is the widest of several such stretches. But to count as hyperbolic it has to be larger in size than ε₂ in both, and no such range is 0.05 eV wide. Within that stretch it comes nearest at 0.30 eV, where ε is −30 + 108i along a, −39 + 56i along b and 30 + 30i along c."]}, "run_times": {"this_property": ["r²SCAN single point with independent-particle optics (10 atoms, 324 k-points, 99 empty bands): 44 min on 4 vCPUs (AMD EPYC)."]}}